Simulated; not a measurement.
{"formula": "KAgS2O7", "space_group": "P-1", "property": "refractive index and optical absorption", "method": {"name": "r²SCAN by independent particles, moved to HSE06's gap, without excitons, local fields, phonons or spin–orbit coupling", "program": "dft", "known_error": "In our tests on 54 crystals with direct gaps over 1.2 eV, it missed the refractive index measured below the gap by 3% on average, while Abbe numbers were about a quarter too high, and absorption near the edge was often only half the measured."}, "notes": ["The remaining notes are on the crystal's structure and ground state.", "r²SCAN puts Cu's and Ag's filled d levels too high, so such a compound's gap is typically 0.8 to 1.5 eV too narrow, and can close."], "structure": {"cell": {"a": 6.049, "b": 7.298, "c": 7.278, "alpha": 98.74, "beta": 90.51, "gamma": 97.18}, "sites": [["K", "2i", 0.2071, 0.2812, 0.4386], ["Ag", "2i", 0.191, 0.1358, 0.9212], ["S", "2i", 0.2808, 0.6625, 0.8924], ["S", "2i", 0.2999, 0.7792, 0.3007], ["O", "2i", 0.1067, 0.7799, 0.8687], ["O", "2i", 0.134, 0.9059, 0.2873], ["O", "2i", 0.2341, 0.4738, 0.7962], ["O", "2i", 0.2694, 0.6244, 0.1093], ["O", "2i", 0.2529, 0.6578, 0.4386], ["O", "2i", 0.4728, 0.1294, 0.6925], ["O", "2i", 0.5029, 0.7553, 0.8687]], "relaxed_in": "r²SCAN", "starting_structure": "a guess, made by putting other elements into another crystal's structure, and relaxing or resizing it with learned potentials"}, "values": {"refractive_index_at_long_wavelengths": 1.62, "electronic_permittivity": 2.62, "refractive_index_at_589_nm": 1.63, "refractive_index_at_589_nm_by_polarisation": {"nearly perpendicular to the ab plane": 1.62, "at 12° from b": 1.63, "at 19° from a": 1.64}, "birefringence_at_long_wavelengths": 0.021, "birefringence_at_589_nm": 0.022, "abbe_number": 69, "onset_of_direct_absorption_at_1_per_μm_eV": 5.82, "onset_above_band_gap_eV": 0.86, "onset_of_direct_absorption_at_10_per_μm_eV": 7.89, "direct_absorption_at_589_nm_per_μm": 0, "efficiency_of_an_ideal_solar_cell_0.5_μm_thick_by_direct_absorption_percent": 0.0}, "ground_state": {"method": "r²SCAN", "program": "dft", "energy_above_hull_meV_per_atom": 0, "magnetic_order": "none"}, "notes_on_the_results": {"notes": ["Every transition is moved up by 1.45 eV, which makes the least direct gap 4.97 eV, as in HSE06. That is also its band gap, to within 0.02 eV.", "The transition across r²SCAN's least direct gap, at Γ, is weak: its Kane energy 2|p|²/m is 0.02 eV, as a mean over polarisations. That is summed over the 2 transitions within about 0.03 eV of the lowest. No transition at that point up to 3.0 eV higher has a mean Kane energy of 1 eV.", "Direct absorption that is under 1 per μm, but can still matter in a thick piece, begins at the least direct gap of 4.97 eV.", "Some polarisation reaches 1 per μm at 5.72 eV, and at 6.73 eV all of them do, a spread of 1.01 eV. The first polarisation lies at 8° from b and the last nearly perpendicular to the ab plane, 86° apart.", "Up to 12 eV, the mean ε₂, smoothed by 0.1 eV, has a peak of 2.9 at 10.1 eV.", "The onsets share the error of HSE06's gap. In our tests on crystals other than halides to which it gave 4 to 6 eV, HSE06 missed 14 measured band gaps by 0.4 eV on average, nearly always too narrow, and 28 edges of absorption by as much, either way."]}, "run_times": {"this_property": ["HSE06 single point with band energies (22 atoms, 3×3×3 k-mesh, bands at 8 k-points): 35 s on 16 vCPUs (Intel Xeon).", "r²SCAN single point with independent-particle optics (22 atoms, 60 k-points, 149 bands, k·p interpolation between the k-points): 52 s on 16 vCPUs (Intel Xeon).", "r²SCAN single point with independent-particle optics (22 atoms, 60 k-points, 1 k-point for the optics, 39 empty bands): 15 s on 16 vCPUs (Intel Xeon).", "Together these used 27 vCPU-minutes."]}}